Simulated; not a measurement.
{"formula": "TiTa2Sb", "space_group": "P4_2/mmc", "property": "electric field gradients and quadrupole couplings", "method": {"name": "r²SCAN", "program": "dft", "known_error": "In our tests on 74 crystals, none a known magnet or with a U, 83 quadrupole couplings lay typically 10% from the measured ones, but small ones can be far off, and in four salts with nearly degenerate d orbitals Fe's Mössbauer splittings were mostly 1.6 to 3 times too large."}, "notes": ["The gradients are for atoms at rest. Vzz is the tensor's principal value of largest size. A coupling is the size of eQVzz/h, for the isotope's tabulated quadrupole moment Q (Stone, IAEA, INDC(NDS)-0833, 2021).", "Spin–orbit coupling is left out, which can move the gradients at and beside Ta and Sb. In our tests it moved some heavy elements' by next to nothing, and Bi's in Bi₂Se₃ by over half.", "The gradients are those of the magnetic state, whose order, uneven filling of the orbitals or slight distortion can give a site a gradient or an asymmetry that the structure's symmetry forbids. Where it makes a site's atoms differ, the largest is given. An NQR line leaves out the hyperfine field of that order, which would split it."], "caution": "Some of these results are doubtful; see the notes after them.", "values": {"sites": {"Ti": {"Vzz_1e21_V_per_m2": 0.34, "asymmetry": 0.51, "isotope": "49Ti", "quadrupole_coupling_size_MHz": 2.01, "highest_NQR_line_MHz": 0.419}, "Ta": {"Vzz_1e21_V_per_m2": -8.37, "asymmetry": 0.7, "isotope": "181Ta", "quadrupole_coupling_size_MHz": 641, "highest_NQR_line_MHz": 130}, "Sb": {"Vzz_1e21_V_per_m2": -3.05, "asymmetry": 0.77, "Vzz_axis": "along c", "isotope": "121Sb", "quadrupole_coupling_size_MHz": 40.0, "highest_NQR_line_MHz": 11.0}}}, "structure": {"cell": {"a": 5.283, "c": 5.186}, "sites": [["Ti", "2e", 0, 0, 0.25], ["Ta", "4k", 0.2504, 0.5, 0.5], ["Sb", "2c", 0, 0.5, 0]], "relaxed_in": "r²SCAN", "starting_structure": "a calculated one from the Open Quantum Materials Database"}, "ground_state": {"method": "r²SCAN", "program": "dft", "energy_above_hull_meV_per_atom": 92, "magnetic_order": "antiferromagnetic", "kind_of_order_is_decided_in_this_method": false}, "notes_on_the_results": {"notes": ["By Löwdin's projections, Sb's p orbital along the axis of Vzz holds 1.21 electrons, and the two across it 1.21 each on average. These counts move charge from anions to cations, so they compare only between sites with like neighbours, and to about 0.03 electron. In our tests an imbalance of under 0.2 electron followed the gradient poorly.", "At Ti and Ta, a coarser mesh of k-points may change the gradient by up to a quarter, or by 0.04 × 10²¹ V/m² where it is small.", "The remaining notes are on the crystal's structure and ground state.", "The magnetic order is undecided, since the lowest states are too close to rank with confidence. DFT often gives a metal weak moments that the real one lacks, so this one's may not be real."]}, "run_times": {"this_property": ["r²SCAN single point with electric field gradients, 2 runs (16 atoms, spin-polarised): 54 s (7×7×7 k-mesh) and 2.0 min (9×9×9 k-mesh) on 16 vCPUs (Intel Xeon).", "r²SCAN single point (16 atoms, 300 k-points, spin-polarised): 64 s on 16 vCPUs (Intel Xeon).", "Together these used 64 vCPU-minutes."]}}